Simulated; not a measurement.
{"formula": "BaSr3Pt2", "space_group": "C2/m", "property": "one free layer's structure and bands, and the energy to peel it off the crystal", "method": {"name": "r²SCAN+rVV10", "program": "dft", "known_error": "Layers with moments or a Hubbard U are all but untested against measurement, and in our tests of r²SCAN+rVV10 on others its exfoliation energies lay within the wide scatter of measurements for three crystals and 35% under the one measurement for a fourth, and of gapless layers only graphene has been compared, whose work function it put 0.3 eV too low."}, "notes": ["The layer's values leave out spin–orbit coupling.", "r²SCAN can give a metal moments that the real one lacks, so the layer's may be false, and so may the bands that it has with them.", "The layer was relaxed with about 14 Å of vacuum between its images, keeping its symmetry, and wasn't tested for distortions or unstable vibrations. Its cell is converged to about 0.3% by its stress, with any steps made between relaxations in fixed cells.", "The space group and the ground state are the bulk crystal's, as are the sizes of the errors in the later notes, though their warnings about the method hold for the layer too."], "caution": "Some of these results are doubtful; see the notes after them.", "values": {"exfoliation_energy_meV_per_Å2": 39.2, "exfoliation_energy_meV_per_atom": 221, "layer_band_gap_eV": 0.0, "layer_states_at_fermi_level_per_eV_per_atom": 0.72, "layer_work_function_eV": 2.66, "layer_magnetic_order": "ferromagnetic", "layer_net_moment_μB_per_formula_unit": 0.62, "layer_thickness_between_outermost_nuclei_Å": 3.55, "layer_strain_when_freed_percent": {"least": 0.0, "greatest": 0.3}, "layer_spacing_in_the_crystal_Å": 6.97, "shortest_contact_between_layers_Å": 4.5}, "structure": {"free_layer": {"layer_group_in_its_standard_setting": "p2_1/m11", "cell": {"a": 4.425, "b": 15.369, "gamma": 90.0}, "columns": ["element", "x", "y", "height_Å"], "atoms": [["Ba", 0.75, 0.2082, -1.776], ["Ba", 0.25, 0.7918, 1.776], ["Sr", 0.25, 0.4667, -1.574], ["Sr", 0.25, 0.9523, -1.501], ["Sr", 0.75, 0.7071, -1.446], ["Sr", 0.25, 0.2929, 1.446], ["Sr", 0.75, 0.0477, 1.501], ["Sr", 0.75, 0.5333, 1.574], ["Pt", 0.75, 0.3746, -0.129], ["Pt", 0.25, 0.1259, -0.105], ["Pt", 0.75, 0.8741, 0.105], ["Pt", 0.25, 0.6254, 0.129]], "relaxed_in": "r²SCAN+rVV10"}, "bulk_crystal": {"cell": {"a": 18.937, "b": 4.425, "c": 14.166, "beta": 127.21}, "sites": [["Ba", "4i", 0.0633, 0, 0.195], ["Sr", "4i", 0.1887, 0, 0.5554], ["Sr", "4i", 0.307, 0, 0.9452], ["Sr", "4i", 0.4385, 0, 0.3048], ["Pt", "4i", 0.1237, 0, 0.8745], ["Pt", "4i", 0.3739, 0, 0.6206]], "relaxed_in": "r²SCAN+rVV10", "starting_structure": "a calculated one from the Alexandria database"}}, "ground_state": {"method": "r²SCAN+rVV10", "program": "dft", "energy_above_hull_meV_per_atom": 44, "magnetic_order": "none"}, "notes_on_the_results": {"notes": ["Those differ slightly, which adds to the error of any difference between the runs, and can by itself fail a check.", "Unlike the crystal, the free layer has moments, from a start with parallel spins, which alone was tried.", "The shortest contact between the crystal's layers is Ba–Ba, which may be partly a chemical bond, unlike those in the van der Waals crystals of our tests."]}, "run_times": {"this_property": ["r²SCAN+rVV10 single point, 8 runs (12 atoms, 520 k-points): 48 to 79 s each on 16 vCPUs (AMD EPYC), summing to 7.9 min.", "r²SCAN+rVV10 single point, 4 runs (12 atoms, 52 k-points, cell with vacuum): from 43 s to 2.2 min (spin-polarised) on 16 vCPUs, summing to 6.9 min.", "r²SCAN+rVV10 relaxation in a fixed cell, 4 runs (12 atoms, 52 k-points, spin-polarised, cell with vacuum): from 3.9 min (3 steps) to 6.7 min (6 steps) on 16 vCPUs (AMD EPYC), summing to 21 min.", "r²SCAN+rVV10 single point with band energies (12 atoms, 52 k-points, bands at 81 k-points, spin-polarised, cell with vacuum): 3.2 min on 16 vCPUs (AMD EPYC).", "Together these used 10 vCPU-hours."]}}